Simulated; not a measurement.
{"formula": "ScNiRuGa", "space_group": "F-43m", "property": "plasma frequency and Fermi velocity", "method": {"name": "r²SCAN", "program": "The DFT code and BoltzTraP2 26.3.1", "known_error": "In our tests on 28 metals, its plasma frequencies missed the measured ones by 13% in the median and were mostly too high, most of all in the magnets Fe and FeSn, at 1.7 and 2.6 times the measured."}, "notes": ["BoltzTraP2 interpolated the bands from 120 irreducible k-points. The sums over the Fermi surface are at 300 K, without spin–orbit coupling. The plasma frequency is Drude's, unscreened. All electrons are taken to have one mean free path λ, which isn't calculated. Correlations that make electrons heavier are left out."], "values": {"plasma_frequency_eV": 2.86, "rms_fermi_velocity_1e5_m_per_s": 4.47, "resistivity_times_mean_free_path_1e-16_ohm_m2": 30.7}, "structure": {"cell": {"a": 6.087}, "sites": [["Sc", "4a", 0, 0, 0], ["Ni", "4c", 0.25, 0.25, 0.25], ["Ru", "4d", 0.75, 0.75, 0.75], ["Ga", "4b", 0.5, 0.5, 0.5]], "relaxed_in": "r²SCAN", "starting_structure": "a calculated one from the Open Quantum Materials Database"}, "ground_state": {"method": "r²SCAN", "program": "dft", "energy_above_hull_meV_per_atom": 0, "magnetic_order": "none"}, "notes_on_the_results": {"notes": ["On their own k-mesh, these sums have 0.22 states per eV and atom at the Fermi level."]}, "run_times": {"this_property": ["r²SCAN single point with band energies, 3 runs (4 atoms, 9×9×9 k-mesh): from 9 s (bands at 56 k-points) to 14 s (bands at 320 k-points) on 4 vCPUs (AMD EPYC), summing to 37 s.", "BoltzTraP2, band interpolation and Boltzmann transport, 2 runs (4 atoms, 5 bands): 9 s (56 irreducible k-points) and 15 s (120 irreducible k-points) on 4 vCPUs (Intel Xeon).", "Together these used 4.1 vCPU-minutes."]}}